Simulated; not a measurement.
{"formula": "RbHS3", "space_group": "P2_1", "property": "band gap", "method": {"name": "HSE06, without phonons or spin–orbit coupling, but for the values that name the coupling", "program": "dft", "known_error": "In our tests on 150 semiconductors to which it gave 1 to 4 eV, HSE06 missed the measured gap by 0.3 eV on average, and was up to about 1 eV too narrow in ionic ones."}, "notes": ["Coordinates of k are in the reciprocal axes of the conventional cell."], "values": {"band_gap_eV": 2.98, "gap_type": "direct", "valence_top_at": "zone-boundary point k = (0, 0, 0.5)", "conduction_bottom_at": "zone-boundary point k = (0, 0, 0.5)", "least_direct_gap_eV": 2.98, "band_gap_with_spin_orbit_eV": 2.98}, "structure": {"cell": {"a": 4.992, "b": 7.81, "c": 6.426, "beta": 105.43}, "sites": [["Rb", "2a", 0.0373, 0, 0.3047], ["H", "2a", 0.2565, 0.0847, 0.8789], ["S", "2a", 0.0726, 0.4136, 0.21], ["S", "2a", 0.3578, 0.6024, 0.3327], ["S", "2a", 0.4788, 0.204, 0.9071]], "relaxed_in": "r²SCAN+rVV10", "starting_structure": "a calculated one from the Alexandria database"}, "ground_state": {"method": "r²SCAN+rVV10", "program": "dft", "energy_above_hull_meV_per_atom": 36, "band_gap_eV": 2.14, "magnetic_order": "none"}, "notes_on_the_results": {"notes": ["The conduction bands are as low at the zone-boundary point k = (0.5, 0, −0.5), to within 0.01 eV.", "Spin–orbit coupling doesn't change the gap in r²SCAN on this structure, and so is taken not to change HSE06's."]}, "run_times": {"this_property": ["HSE06 single point with band energies (10 atoms, 40 k-points, bands at 5 k-points): 13 s on 16 vCPUs (AMD EPYC).", "r²SCAN single point, 2 runs (10 atoms): 11 s (40 k-points) and 32 s (160 k-points) on 4 vCPUs (Intel Xeon).", "r²SCAN single point with band energies (10 atoms, 40 k-points, bands at 102 k-points): 6 s on 16 vCPUs (AMD EPYC).", "r²SCAN single point with band energies, 2 runs (10 atoms, 40 k-points): 21 s (bands at 10 k-points) and 26 s (bands at 28 k-points) on 4 vCPUs (Intel Xeon).", "r²SCAN+SOC single point with band energies (10 atoms, 40 k-points, with a search for the band edges over many further k-points): 18 s on 16 vCPUs (AMD EPYC).", "Together these used 16 vCPU-minutes.", "Of these, the runs added for a study of the band edges with spin–orbit coupling (methods run: r²SCAN, r²SCAN+SOC) used 12 vCPU-minutes.", "A calculation may also rest on runs that weren't added for it."]}}